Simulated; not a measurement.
{"formula": "As2Te5", "space_group": "C2/m", "property": "Seebeck coefficient against doping and temperature", "of": {"carriers": "holes"}, "method": {"name": "Boltzmann equation at a constant relaxation time, on HSE06's bands with spin–orbit coupling, as our own script fitted them to its levels and r²SCAN's", "program": "The DFT code and BoltzTraP2 26.3.1", "known_error": "In our tests on five undoped semimetals at 300 K, it had the wrong sign in two, and missed the measured coefficients by 8 to 79 μV/K, while it gave another, Fe₂VAl, a false gap of about 1 eV. In later tests with the DFT code on ScAs and WSi₂, whose bands overlap by over 1 eV, it had the right signs, and missed their small coefficients by up to 7 μV/K. Our only test on a doped crystal whose bands overlap by over 0.1 eV in r²SCAN was Cu₃SbSe₄, which is really a semiconductor, and there it missed measured coefficients by up to 370 μV/K."}, "notes": ["BoltzTraP2 interpolated the bands from 698 k-points that symmetry leaves distinct, and misses further points near the edges by about 2 meV.", "Each mass is that of one parabolic band with as many holes and the same conductivity or Seebeck coefficient. Those are of the holes alone, and count the undoped crystal's own among them.", "The values without an axis are for grains of all orientations side by side. In so low a symmetry the axes are the conductivity's principal ones, which are found anew at each doping and temperature.", "While one sign of carrier conducts, the coefficient depends on how the relaxation time changes with energy, and not on its length. The second set of values has scattering in proportion to the density of states, which in doped crystals missed measurements by more, nearly always falling short, and sometimes had the wrong sign. Among undoped semimetals it had the measured sign in CoSi, NbP, NbAs, TaAs and ScAs, but on r²SCAN's bands not in Fe₂VAl.", "Doping only moves the Fermi level in the static crystal's bands, which is crude at 10²¹ per cm³. Phonon drag and polarons are left out, and whether the crystal can be so doped or so heated isn't calculated."], "caution": "Some of these results are doubtful; see the notes after them.", "values": {"net_doping_per_cm3": [1e+18, 1e+19, 1e+20, 1e+21], "seebeck_coefficient_microvolt_per_K": {"300 K": [27, 38, 55, 32], "600 K": [13, 26, 87, 56], "900 K": [-14, -6, 62, 77]}, "seebeck_coefficient_with_scattering_by_density_of_states_microvolt_per_K": {"300 K": [15, 19, -4, 3], "600 K": [-2, 0, -2, -13], "900 K": [-19, -18, -14, -20]}, "seebeck_coefficient_by_axis_microvolt_per_K": {"best conducting": {"300 K": [32, 40, 43, 39], "600 K": [-6, 11, 97, 66], "900 K": [-39, -29, 58, 87]}, "second": {"300 K": [18, 34, 64, 22], "600 K": [22, 32, 71, 41], "900 K": [1, 7, 56, 59]}, "third": {"300 K": [36, 43, 71, 28], "600 K": [57, 68, 112, 51], "900 K": [55, 63, 109, 77]}}, "conductivity_over_relaxation_time_1e18_per_ohm_m_s": {"300 K": [5.0, 5.3, 11, 42], "600 K": [7.3, 7.5, 11, 40], "900 K": [11, 11, 12, 37]}, "conductivity_over_relaxation_time_by_axis_1e18_per_ohm_m_s": {"best conducting": {"300 K": [7.3, 7.9, 15, 69], "600 K": [10, 10, 15, 65], "900 K": [17, 17, 18, 60]}, "second": {"300 K": [6.2, 6.6, 15, 42], "600 K": [9.8, 10, 14, 39], "900 K": [13, 13, 15, 36]}, "third": {"300 K": [1.5, 1.6, 3.7, 15], "600 K": [2.1, 2.2, 3.7, 14], "900 K": [3.1, 3.1, 4.0, 13]}}, "undoped_seebeck_coefficient_microvolt_per_K": {"300 K": 25, "600 K": 11, "900 K": -15}, "undoped_seebeck_coefficient_with_scattering_by_density_of_states_microvolt_per_K": {"300 K": 14, "600 K": -2, "900 K": -19}, "undoped_seebeck_coefficient_by_axis_microvolt_per_K": {"best conducting": {"300 K": 31, "600 K": -7, "900 K": -40}, "second": {"300 K": 16, "600 K": 21, "900 K": 0}, "third": {"300 K": 35, "600 K": 55, "900 K": 54}}, "undoped_conductivity_over_relaxation_time_1e18_per_ohm_m_s": {"300 K": 5.0, "600 K": 7.3, "900 K": 11}, "undoped_conductivity_over_relaxation_time_by_axis_1e18_per_ohm_m_s": {"best conducting": {"300 K": 7.3, "600 K": 10, "900 K": 17}, "second": {"300 K": 6.2, "600 K": 9.8, "900 K": 13}, "third": {"300 K": 1.5, "600 K": 2.1, "900 K": 3.1}}, "undoped_carriers_of_each_sign_per_cm3": {"300 K": 1.8e+19, "600 K": 3.4e+19, "900 K": 6.5e+19}, "fermi_level_below_the_valence_band_top_eV": {"300 K": [0.07, 0.08, 0.18, 0.4], "600 K": [0.06, 0.07, 0.15, 0.38], "900 K": [0.05, 0.06, 0.12, 0.36]}, "conductivity_mass_in_electron_masses": {"300 K": [0.16, 0.16, 0.25, 0.67], "600 K": [0.23, 0.24, 0.31, 0.71], "900 K": [0.35, 0.36, 0.41, 0.77]}, "seebeck_mass_in_electron_masses": {"300 K": [0.3, 0.31, 0.43, 1.1], "600 K": [0.41, 0.42, 0.52, 0.95], "900 K": [0.56, 0.57, 0.63, 0.92]}, "highest_power_factor_over_relaxation_time_1e10_W_per_m_K2_s": {"300 K": 5.5, "600 K": 15, "900 K": 23}, "doping_at_that_power_factor_per_cm3": {"300 K": 7e+20, "600 K": 5e+20, "900 K": 6e+20}, "seebeck_coefficient_at_that_power_factor_microvolt_per_K": {"300 K": 41, "600 K": 76, "900 K": 92}, "with_a_coefficient_of_at_least_100_microvolt_per_K": {"highest_power_factor_over_relaxation_time_1e10_W_per_m_K2_s": {"900 K": 21}, "doping_at_that_power_factor_per_cm3": {"900 K": 4e+20}, "seebeck_coefficient_at_that_power_factor_microvolt_per_K": {"900 K": 100}}, "overlap_of_these_bands_eV": 0.13}, "structure": {"cell": {"a": 14.142, "b": 4.037, "c": 8.481, "beta": 115.83}, "sites": [["As", "4i", 0.2816, 0, 0.1531], ["Te", "2a", 0, 0, 0], ["Te", "4i", 0.2174, 0, 0.6366], ["Te", "4i", 0.5132, 0, 0.7489]], "relaxed_in": "r²SCAN+rVV10", "starting_structure": "a calculated one from the Open Quantum Materials Database"}, "ground_state": {"method": "r²SCAN+rVV10", "program": "dft", "energy_above_hull_meV_per_atom": 46, "magnetic_order": "none"}, "notes_on_the_results": {"notes": ["The bands are r²SCAN's, corrected by a fit to HSE06's own levels at 51 k-points. Near the edges the fit misses a point that is left out of it by about 18 meV, on average.", "The bands have an overlap of 0.13 eV, against an overlap of 0.15 eV in r²SCAN with spin–orbit coupling. A narrow gap or an overlap can change much with the method, and these results with it. HSE06 was made self-consistent on a thin k-mesh, which can widen a narrow gap by about 0.05 eV.", "Within 0.3 eV of their top, the valence bands have maxima at a point near k = (0.28, 0, −0.23) (2 valleys). Here k is in the reciprocal axes of the conventional cell. Valleys with a barrier of under 15 meV between them count as one.", "If the real crystal has a gap, even HSE06 may leave it too narrow or closed, since the structure was relaxed without one, which can move the bonds that set it.", "The undoped crystal's own electrons and holes change the coefficient by 10 μV/K or more up to 10¹⁹ per cm³ at 300 K, up to 10²⁰ at 600 K and up to 10²⁰ at 900 K, and the second set's often at heavier doping and lower temperature too. Those values, of which some even have their sign reversed, hang on the overlap, and on giving electrons and holes the same relaxation time.", "The undoped values hang on the overlap, and the coefficient above all on the assumption that electrons and holes have the same relaxation time. At 600 K the two sets disagree even in its sign, so the bands alone don't settle it.", "The highest power factor is sought among the dopings of 10¹⁷ to 10²¹ per cm³ that give the coefficient the carriers' own sign, and leave the Fermi level within 0.5 eV of the overlap. At 300, 600 and 900 K its coefficient is under 100 μV/K in size, so the carriers' own conduction of heat would leave a poor thermoelectric.", "The remaining notes are on the crystal's structure and ground state.", "The crystal's relaxation moved far from the starting structure.", "The ground state's bands, in r²SCAN+rVV10, touch or overlap only slightly, and that functional can close a real gap."]}, "run_times": {"this_property": ["r²SCAN single point (7 atoms, 48 k-points): 7 s on 4 vCPUs (AMD EPYC).", "r²SCAN single point (7 atoms, 441 k-points): 11 s on 16 vCPUs (AMD EPYC).", "r²SCAN single point with band energies (7 atoms, 200 k-points, bands at 285 k-points): 14 s on 16 vCPUs (AMD EPYC).", "r²SCAN single point with band energies, 2 runs (7 atoms, 200 k-points): 15 s (bands at 30 k-points) and 16 s (bands at 16 k-points) on 4 vCPUs (AMD EPYC).", "r²SCAN+SOC single point with band energies, 12 runs (7 atoms, 240 k-points): from 15 s (bands at 9 k-points) to 36 s (bands at 71 k-points) on 16 vCPUs (AMD EPYC), summing to 5.5 min.", "Gaussian-process model of a hybrid's correction to the bands, 4 runs: 2 s each on 4 vCPUs (Intel Xeon), summing to 8 s.", "HSE06+SOC single point with band energies, 3 runs (7 atoms, 20 k-points, light settings): from 61 s (bands at 12 k-points) to 92 s (bands at 18 k-points) on 16 vCPUs (AMD EPYC), summing to 3.6 min.", "BoltzTraP2, band interpolation and Boltzmann transport (7 atoms, 6 bands, 698 irreducible k-points): 26 s on 4 vCPUs (Intel Xeon).", "BoltzTraP2, band interpolation and search for valleys (7 atoms, 6 bands, 698 irreducible k-points): 24 s on 4 vCPUs (Intel Xeon).", "Together these used 2.6 vCPU-hours."]}}